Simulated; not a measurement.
{"formula": "PbBr2", "space_group": "Pnma", "property": "a structure, formation energy and energy above competing phases from up to four learned potentials", "method": {"name": "a look by learned potentials, starting from the crystal as relaxed in r²SCAN+rVV10", "program": "UPET 0.3.1; MACE 0.3.16; ASE 3.30", "run_in": "the learned potential PET-MAD", "as_run": ["Learned potentials relaxed the crystal again, with its symmetry kept, so the structure and all values here come from their relaxations and not from DFT's. They give no moments and no gap. This is PET-MAD's structure."], "in_general": "Up to four learned potentials, and not DFT, relax the crystal, its elements and its likeliest competing phases: PET-MAD 1.6 and PET-OMATPES, which learned r²SCAN, and PET-OMat and MACE-MPA-0, which learned PBE. The first that suits it gives the values. None has dispersion or tells magnetic orders apart. For nine in ten dense, nonmagnetic crystals, volume was within 1% of r²SCAN's, and energy above competing phases within 25 meV per atom. ASE relaxes each structure, and our own scripts compare their energies. A gas is taken as a solid, with a fixed correction to r²SCAN's gas in the potentials that learned that functional."}, "notes": ["potential | learned from | space group | volume (Å³ per atom) | formation energy (eV per atom) | height above the lowest mixture (meV per atom) | height above the formula's lowest other listed structure (meV per atom)", "Fixed settings of the potentials' relaxations of a crystal and its competing phases, unless a run says otherwise: BFGS moves the atoms and the cell together, in steps of up to 0.15 Å, until the forces are under 0.003 eV/Å or ten energies in a row lie within 0.04 meV per atom. It stops after 300 steps, or fewer in a cell of over 20 atoms, and has then settled only if its energy moved by under 2 meV per atom in the last fifth of those steps."], "structure": {"cell": {"a": 8.004, "b": 4.725, "c": 9.581}, "sites": [["Pb", "4c", 0.2344, 0.25, 0.0895], ["Br", "4c", 0.0172, 0.25, 0.8384], ["Br", "4c", 0.1419, 0.25, 0.4206]], "relaxed_in": "r²SCAN+rVV10", "starting_structure": "a measured one from the Crystallography Open Database"}, "values": {"volume_in_a_learned_potential_at_its_own_relaxed_structure_in_Å³_per_atom": 31.6, "formation_energy_in_a_learned_potential_at_its_own_relaxed_structures_in_eV_per_atom": -1.065, "energy_above_competing_phases_in_a_learned_potential_at_its_own_relaxed_structures_in_meV_per_atom": 9}, "notes_on_the_results": {"notes": ["Learned potentials relaxed the crystal again, with its symmetry kept, so the structure and all values here come from their relaxations and not from DFT's. They give no moments and no gap. This is PET-MAD's structure.", "Relaxed PbBr₂: space group Pnma, 12 atoms in the primitive cell, 31.60 Å³ per atom, 6.43 g/cm³", "{\"group\": \"Pnma\", \"cell\": {\"a\": 8.161, \"b\": 4.731, \"c\": 9.821}, \"sites\": [[\"Pb\", \"4c\", 0.2329, 0.25, 0.0791], [\"Br\", \"4c\", 0.0113, 0.25, 0.8434], [\"Br\", \"4c\", 0.1413, 0.25, 0.4162]]}", "Neighbours: Pb has 7 Br at 2.94 to 3.39 Å. Br1 has 3 Pb (1 at 2.94 and 2 at 3.19 Å). Br2 has 4 Pb (2 at 3.03, 1 at 3.33 and 1 at 3.39 Å).", "PET-MAD | r²SCAN | Pnma | 31.60 | −1.065 | −368 | 9", "PET-OMATPES | r²SCAN | Pnma | 31.55 | −1.066 | −366 | 14", "PET-OMat | PBE | Cmce | 41.90 | −0.949 | −330 | 0", "MACE-MPA-0 | PBE | Pnma | 40.26 | −0.922 | −318 | 12", "Each potential's energies are on its own scale. It relaxed the elements too, and the listed phases that were likeliest to compete: one compound of another formula and 3 other structures of this formula. In PET-MAD the energy above these competing phases is 9 meV per atom, which is the height above the lowest other listed structure.", "In each potential, the lowest mixture is 89% PbBr₃ (from Alexandria, space group C2/m) and 11% elemental Pb (space group Fm-3m), by atoms. In PET-MAD and PET-OMATPES, the formula's lowest other listed structure is PbBr₂ (from our own calculations, space group C2/c). In PET-OMat and MACE-MPA-0, it is PbBr₂ (from the Materials Project, space group Cmce).", "Relaxing the crystal took 22 steps in PET-MAD, 11 steps in PET-OMATPES (from PET-MAD's result), 70 steps in PET-OMat and 63 steps in MACE-MPA-0."]}, "run_times": {"this_calculation": ["The learned potentials MACE-MPA-0, PET-MAD, PET-OMat and PET-OMATPES, relaxation in each, 9 runs: from 22 s (1 atom) to 56 s (12 atoms) on 4 vCPUs, summing to 5.7 min."]}}